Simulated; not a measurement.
{"formula": "La5AgTe8", "space_group": "I-4", "property": "relaxed structure and formation energy", "method": {"name": "r²SCAN+rVV10", "program": "dft", "known_error": "On compounds with a large volume per atom in our tests, it missed measured formation enthalpies by 0.06 eV per atom and volumes by 1.7% on average. Its competing phases and elements may have used one too. Put on one zero, their energies agreed within 0.13 meV per atom in nine of ten, but about one magnetic run in fifty ended in another state."}, "notes": ["A learned potential took the relaxation's first steps, and DFT finished it. No distortion of lower symmetry was looked for, except any that an order of spins or orbitals brings, so the crystal may be unstable against one.", "The values with spin–orbit coupling rest on a further run, with no atom moved. All the others leave it out.", "The hull is built from a list of measured and predicted phases of these elements, in the same method. Most of those were relaxed by a learned potential and then loosely by DFT, which in a few left the potential's cell as it was.", "In our tests the cohesive energies of 22 transition metals missed by 0.4 eV per atom on average, and a compound carries its elements' errors in proportion.", "A label such as La1 counts that element's sites, in the structure's order.", "The formation energy is relative to fcc Ag, double hcp La and trigonal Te.", "Our list of phases has no other structure of this formula, so none was compared.", "r²SCAN+rVV10 puts Cu's and Ag's filled d levels too high, so such a compound's gap is typically 0.6 to 1.1 eV too narrow, and can close.", "With spin–orbit coupling a gap in r²SCAN+rVV10 is usually too narrow, so it needn't be nearer the real one than the gap without."], "structure": {"cell": {"a": 9.544, "c": 9.797}, "sites": [["Ag", "2a", 0, 0, 0], ["La", "2c", 0, 0.5, 0.25], ["La", "8g", 0.1267, 0.2518, 0.6318], ["Te", "8g", 0.0682, 0.313, 0.9571], ["Te", "8g", 0.0784, 0.1796, 0.3136]], "relaxed_in": "r²SCAN+rVV10", "before_relaxation": {"source": "a calculated one from the Alexandria database", "space_group": "I-4", "cell": {"a": 9.573, "c": 9.835}, "sites": [["Ag", "2a", 0, 0, 0], ["La", "2c", 0, 0.5, 0.25], ["La", "8g", 0.1268, 0.252, 0.6318], ["Te", "8g", 0.0691, 0.3147, 0.9577], ["Te", "8g", 0.0792, 0.1793, 0.3134]]}}, "values": {"formation_energy_eV_per_atom": -1.664, "energy_above_hull_meV_per_atom": 35, "cohesive_energy_eV_per_atom": 4.83, "band_gap_eV": 1.33, "gap_is_direct": true, "least_direct_gap_eV": 1.33, "density_g_per_cm3": 6.78, "volume_Å3_per_atom": 31.87, "magnetic_order": "none", "formation_energy_with_spin_orbit_eV_per_atom": -1.657, "band_gap_with_spin_orbit_eV": 1.08, "least_direct_gap_with_spin_orbit_eV": 1.08, "dimensions_of_bonding": 3, "is_polar": false, "nearest_neighbours_Å": {"Ag–Te": 3.09, "La–Te": 3.2}, "neighbours": {"Ag": "8 Te (4 at 3.09 and 4 at 3.60 Å)", "La1": "8 Te (4 at 3.21 and 4 at 3.44 Å)", "La2": "8 Te at 3.20 to 3.56 Å", "Te1": "1 Ag at 3.09 Å and 5 La at 3.20 to 3.56 Å", "Te2": "5 La at 3.21 to 3.40 Å and 1 Ag at 3.60 Å"}, "lowest_mixture_of_other_formulas": [{"formula": "La2Te3", "space_group": "Pnma", "share_of_atoms": 0.625, "formation_energy_eV_per_atom": -1.885, "structure_is_by_analogy": true}, {"formula": "La6Te11", "space_group": "C222", "share_of_atoms": 0.304, "formation_energy_eV_per_atom": -1.717, "structure_is_from": "our own calculations"}, {"formula": "Ag", "share_of_atoms": 0.071}], "energy_above_that_mixture_meV_per_atom": 35}, "notes_on_the_results": {"notes": ["Through its 8 Te, Ag shares faces with 8 La, edges with 4 La, and corners with 8 La. Through its 8 Te, La1 shares faces with 8 La, edges with 4 Ag, and corners with 8 La. Through its 8 Te, La2 shares faces with 2 Ag and 6 La, edges with 4 La, and corners with 2 Ag and 6 La.", "The relaxed crystal is itself among the listed phases, one built by analogy.", "No moments survive from a start with parallel spins.", "The band gap is direct, at Γ. The valence bands are as high at the zone-boundary point k = (0, 0, 1), to within 0.01 eV. Here k is in the reciprocal axes of the conventional cell."]}, "run_times": {"relaxation_and_ground_state": ["The learned potential PET-MAD, first guess at the structure, which DFT may not use (14 atoms): 14 s on 4 vCPUs (AMD EPYC).", "r²SCAN+rVV10 single point, 3 runs (14 atoms): from 17 s (16 k-points) to 50 s (3×3×3 k-mesh, spin-polarised) on 4 vCPUs, summing to 1.9 min.", "r²SCAN+rVV10 relaxation (14 atoms, 3×3×3 k-mesh, 5 steps): 16 s on 16 vCPUs (AMD EPYC).", "r²SCAN+rVV10 single point with band energies, 2 runs (14 atoms, 3×3×3 k-mesh): 13 s (bands at 20 k-points) and 18 s (bands at 34 k-points) on 16 vCPUs (AMD EPYC).", "r²SCAN+rVV10+SOC single point with band energies, 2 runs (14 atoms, 16 k-points): 23 s (bands at 8 k-points) and 29 s (with a search for the band edges over many further k-points) on 16 vCPUs (AMD EPYC).", "Together these used 35 vCPU-minutes."]}}